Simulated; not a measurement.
{"formula": "BiCuW2O8", "space_group": "P-1", "property": "refractive index and optical absorption", "method": {"name": "r²SCAN with spin–orbit coupling, by independent particles, with the shift that would give HSE06's gap without the coupling, and without excitons, local fields or phonons", "program": "dft", "known_error": "In our tests it missed 15 measured gaps of compounds of Tl, Pb or Bi by 0.4 eV on average, mostly too low, and eight refractive indices were 4% too high."}, "notes": ["Each transition is smeared by 0.1 eV, which limits how well an onset is placed.", "The onsets share the error of HSE06's gap. In our tests on 25 oxides of early transition metals to which it gave 2 to 4 eV, HSE06 missed the measured gap, mostly an edge of absorption, by 0.4 eV on average, and was usually too wide.", "The remaining notes are on the crystal's structure and ground state.", "A measured crystal that otherwise matches it is reported with a distortion to a lower symmetry, which the calculated one lacks.", "r²SCAN binds monovalent Cu in oxides too weakly against divalent Cu and the metal, by about 0.1 eV for each Cu atom in our test against measurement. So it makes Cu₂O unstable against CuO and Cu, though the real one is stable.", "r²SCAN puts Cu's and Ag's filled d levels too high, so such a compound's gap is typically 0.8 to 1.5 eV too narrow, and can close.", "With spin–orbit coupling a gap in r²SCAN is usually too narrow, so it needn't be nearer the real one than the gap without."], "caution": "Some of these results are doubtful; see the notes after them.", "structure": {"cell": {"a": 5.01, "b": 6.052, "c": 6.159, "alpha": 109.44, "beta": 92.07, "gamma": 112.5}, "sites": [["Bi", "1a", 0, 0, 0], ["Cu", "1f", 0.5, 0, 0.5], ["W", "2i", 0.2445, 0.477, 0.6669], ["O", "2i", 0.0032, 0.2539, 0.7758], ["O", "2i", 0.032, 0.6897, 0.6625], ["O", "2i", 0.4608, 0.2968, 0.5225], ["O", "2i", 0.5035, 0.2745, 0.0752]], "relaxed_in": "r²SCAN", "starting_structure": "a calculated one from the Alexandria database"}, "values": {"refractive_index_at_long_wavelengths": 2.43, "electronic_permittivity": 5.88, "refractive_index_at_589_nm": 2.75, "refractive_index_at_589_nm_by_polarisation": {"at 15° from c": 2.39, "at 11° from a": 2.79, "nearly perpendicular to the ac plane": 3.03}, "birefringence_at_long_wavelengths": 0.373, "birefringence_at_589_nm": 0.641, "abbe_number": null, "onset_of_direct_absorption_at_1_per_μm_eV": 2.04, "onset_above_band_gap_eV": 0.1, "onset_of_direct_absorption_at_10_per_μm_eV": 2.46, "direct_absorption_at_589_nm_per_μm": 1.7, "efficiency_of_an_ideal_solar_cell_0.5_μm_thick_by_direct_absorption_percent": 21.1}, "ground_state": {"method": "r²SCAN", "program": "dft", "energy_above_hull_meV_per_atom": 28, "magnetic_order": "none"}, "notes_on_the_results": {"notes": ["Every transition is moved up by 1.00 eV, which without the coupling would make the least direct gap 2.44 eV, as in HSE06. The coupling narrows r²SCAN's least direct gap by 0.50 eV, to 0.93 eV, which the shift makes 1.94 eV. The band gap is taken as 1.94 eV too, since the change in r²SCAN's would leave the one in HSE06 at 1.95 eV, above that direct gap.", "The absorption at 589 nm is rough: near that height above the edge, a sum on this k-mesh without the coupling is up to 150% off the converged absorption. The absorption that is given below without the coupling is the converged one.", "Some polarisation reaches 1 per μm at 1.98 eV, and at 2.24 eV all of them do, a spread of 0.26 eV. The first polarisation lies at 47° from a and the last at 15° from c, 83° apart.", "Up to 9 eV, the mean ε₂, smoothed by 0.1 eV, has peaks of 3.3 at 3.9 eV and 6.3 at 6.7 eV.", "Light of 589 nm lies above the direct gap, so the index there is the real part of a complex one, which we haven't tested and which can change fast with the wavelength. The mean index doesn't rise from 656 nm to 486, where it is 2.64 and 2.64, so it has no Abbe number.", "Sunlight (AM1.5G) offers 16.0 mA/cm² above the band gap of 1.94 eV, of which a film 500 nm thick on a mirror, with no reflection at its front, absorbs 14.0. With only the radiative loss of a perfect absorber with that gap, a film's efficiency would be 21.1%. That is as uncertain as the absorption near the edge.", "Without the coupling, by the same functional and shift, absorption would reach 1 per μm at 2.52 eV, which is 0.16 eV above its band gap of 2.36 eV; the spread between polarisations would be 0.15 eV; the index at 589 nm would be 2.57; a film's efficiency would be 11.7%.", "The shift exceeds the unshifted direct gap with the coupling, so the strength of the absorption near the edge is uncertain.", "HSE06's own gap with the coupling is 1.80 eV, where this spectrum takes 1.94."]}, "run_times": {"this_property": ["r²SCAN single point (12 atoms, 64 k-points): 9 s on 4 vCPUs (AMD EPYC).", "HSE06 single point with band energies (12 atoms, 120 k-points, bands at 8 k-points): 29 s on 16 vCPUs (AMD EPYC).", "r²SCAN+SOC single point with band energies (12 atoms, 64 k-points, with a search for the band edges over many further k-points): 16 s on 16 vCPUs (AMD EPYC).", "r²SCAN+SOC single point with independent-particle optics (12 atoms, 210 k-points, 1,680-point k-mesh for the optics, 202 bands): 11 min on 16 vCPUs (AMD EPYC).", "r²SCAN single point with independent-particle optics (12 atoms, 210 k-points, 1,680-point k-mesh for the optics, 101 bands): 64 s on 16 vCPUs (AMD EPYC).", "r²SCAN single point with independent-particle optics (12 atoms, 120 k-points, 60-point k-mesh for the optics, 101 bands, k·p interpolation between the k-points): 63 s on 4 vCPUs (AMD EPYC).", "Together these used 3.4 vCPU-hours."]}}